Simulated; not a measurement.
{"formula": "MgZr2TaN4", "space_group": "P2/m", "property": "Bader charges", "method": {"name": "r²SCAN, with Bader's analysis of the density", "program": "our DFT code", "known_error": "In our tests on over 100 crystals, our DFT code's and VASP's mean charges of an element differed by 0.01 e in the median, and by about 0.3 e at most, in perchlorates, where our DFT code's match a calculation with all the electrons."}, "notes": ["A Bader charge is not an oxidation state: in a salt it's usually smaller, and in an alloy it also counts how the atoms share the space.", "Our own script averages the atoms' charges, and gives any maximum of the density on a bond between two like atoms of a non-metal or metalloid to those atoms.", "Electrons between the atoms, as in an electride, count as an atom's unless the density has a maximum there.", "The values leave out spin–orbit coupling."], "structure": {"cell": {"a": 5.447, "b": 3.168, "c": 5.494, "beta": 109.39}, "sites": [["Mg", "1a", 0, 0, 0], ["Zr", "1e", 0.5, 0.5, 0], ["Zr", "1g", 0.5, 0, 0.5], ["Ta", "1f", 0, 0.5, 0.5], ["N", "2m", 0.2347, 0, 0.7464], ["N", "2n", 0.2413, 0.5, 0.2523]], "relaxed_in": "r²SCAN", "starting_structure": "a calculated one from the Alexandria database"}, "values": {"mean_charges_e": {"Mg": 1.73, "Zr": 2.02, "Ta": 2.16, "N": -1.98}, "mean_basin_volumes_Å3": {"Mg": 4.6, "Zr": 11.1, "Ta": 11.0, "N": 12.9}}, "ground_state": {"method": "r²SCAN", "program": "our DFT code", "energy_above_hull_meV_per_atom": 93, "magnetic_order": "none"}, "run_times": {"this_property": ["Our DFT code, r²SCAN single point with Bader charges (8 atoms, 960 k-points): 12 s on 16 vCPUs (Intel Xeon)."]}}